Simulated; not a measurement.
{"formula": "YNiSi3", "space_group": "Cmmm", "property": "relaxed structure and ground state", "method": {"name": "PBE+D3", "program": "dft", "in_general": "The crystal is relaxed with density functional theory in a plane-wave PAW code, using PBE+D3, with spin. That is PBE, a GGA functional, with the D3(BJ) correction for dispersion forces. DFT starts from a learned potential's guess (PET-MAD or PET-OMat) where that lies near the starting structure, and from the starting structure too where the guess goes far. A few collinear magnetic orders are tried wherever a moment survives, and the relaxation keeps the starting symmetry unless such an order lowers it. All this is at 0 K, for perfectly ordered crystals, without zero-point energy, spin–orbit coupling or a Hubbard U."}, "values": {"volume_Å3_per_atom": 15.86, "density_g_per_cm3": 4.85, "formation_energy_eV_per_atom": -0.773, "band_gap_eV": 0.0, "magnetic_order": "none"}, "structure": {"cell": {"a": 3.89, "b": 20.874, "c": 3.907}, "sites": [["Y", "4i", 0, 0.1691, 0], ["Ni", "4j", 0, 0.3896, 0.5], ["Si", "4i", 0, 0.4441, 0], ["Si", "4j", 0, 0.0559, 0.5], ["Si", "4j", 0, 0.2821, 0.5]], "relaxed_in": "PBE+D3", "starting_structure": "a calculated one from the Materials Project", "before_relaxation": {"space_group": "Cmmm", "cell": {"a": 3.916, "b": 20.938, "c": 3.96}, "sites": [["Y", "4i", 0, 0.1688, 0], ["Ni", "4j", 0, 0.3902, 0.5], ["Si", "4i", 0, 0.4438, 0], ["Si", "4j", 0, 0.0562, 0.5], ["Si", "4j", 0, 0.2825, 0.5]]}}, "notes_on_the_results": {"notes": ["Relaxed YNiSi₃: space group Cmmm, 10 atoms in the primitive cell, 15.86 Å³ per atom, 4.85 g/cm³", "Neighbours: Y has 10 Si (4 at 2.94 and 6 at 3.06 Å) and 4 Ni at 3.02 Å. Ni has 5 Si (1 at 2.24, 2 at 2.25 and 2 at 2.26 Å) and 4 Y at 3.02 Å. Si1 has 2 Ni at 2.26 Å, 1 Si at 2.33 Å and 2 Y at 3.06 Å [4 more Si at 2.76 Å]. Si2 has 2 Ni at 2.25 Å, 1 Si at 2.34 Å and 2 Y at 3.06 Å [4 more Si at 2.76 Å]. Si3 has 1 Ni at 2.24 Å, 2 Si at 2.36 Å and 6 Y (4 at 2.94 and 2 at 3.06 Å). The shortest Y–Y distance is 3.89 Å and Ni–Ni 3.89 Å.", "Formation energy: −0.773 eV per atom, from hcp Y (space group P6_3/mmc), ferromagnetic fcc Ni (space group Fm-3m) and Si (space group Fd-3m).", "Magnetism: no moments. No lower state came from starting with parallel spins.", "Band gap (PBE+D3): none, so it is a metal. The density of states at the Fermi level, averaged over about 0.1 eV, is 0.24 per eV per atom."]}, "run_times": {"this_calculation": ["PBE+D3 single point, 5 runs (10 atoms): from 6 s (60 k-points, spin-polarised) to 14 s (640 k-points) on 4 vCPUs (AMD EPYC), summing to 44 s.", "PBE+D3 relaxation (10 atoms, 240 k-points, 6 steps): 16 s on 4 vCPUs (AMD EPYC).", "PBE+D3 relaxation (10 atoms, 640 k-points, 4 steps): 28 s on 16 vCPUs (Intel Xeon).", "PBE+D3 single point with band energies (10 atoms, 280 k-points, bands at 270 k-points): 29 s on 16 vCPUs (AMD EPYC).", "s-dftd3, D3 dispersion energies at several volumes (10 atoms): 2 s on 4 vCPUs (Intel Xeon).", "Together these used 19 vCPU-minutes."]}}